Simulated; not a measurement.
{"formula": "IrPdBi6", "space_group": "R-3", "property": "Mössbauer parameters", "of": {"nucleus": "193Ir"}, "method": {"name": "r²SCAN+rVV10", "program": "dft", "known_error": "These runs use's own PAW data, which differ from the ground state's."}, "notes": ["Spin–orbit coupling is left out, which can move the gradients at and beside Ir and Bi. In our tests it moved some heavy elements' by next to nothing, and Bi's in Bi₂Se₃ by over half."], "structure": {"cell": {"a": 6.671, "c": 17.061}, "sites": [["Ir", "3a", 0, 0, 0], ["Pd", "3b", 0, 0, 0.5], ["Bi", "18f", 0.0231, 0.3077, 0.7562]], "relaxed_in": "r²SCAN+rVV10", "starting_structure": "a calculated one from the Alexandria database"}, "values": {"sites": {"Ir": {"isomer_shift_mm_per_s": -0.33, "quadrupole_splitting_mm_per_s": -0.74, "Vzz_1e21_V_per_m2": -4.79, "asymmetry": 0, "Vzz_axis": "along c"}}}, "ground_state": {"method": "r²SCAN+rVV10", "program": "dft", "energy_above_hull_meV_per_atom": 115, "magnetic_order": "none"}, "notes_on_the_results": {"notes": ["The parameters are for atoms at rest. Velocities are for the γ ray of 73 keV. The splitting has the sign of eQVzz, for the ground level's tabulated quadrupole moment Q of +751 mb (Stone, IAEA, INDC(NDS)-0833, 2021).", "By Löwdin's projections in the DFT code, Ir's d orbitals hold 8.25 electrons, and dxy + dx²−y² − (dxz + dyz)/2 − dz² is −0.02, with z along the axis of Vzz. These counts move charge from anions to cations, so they compare only between sites with like neighbours, and to about 0.03 electron. A positive imbalance makes Vzz more positive, but uneven p orbitals, which aren't counted, often outweigh it.", "The isomer shift is against Ir metal, from the density at the nucleus by a straight line that is fitted to the measured shifts of 7 sites. So few sites make the known error itself unsure, and five of them are complex ions, which we calculated in salts of our own choice.", "The remaining notes are on the crystal's structure and ground state.", "Spin–orbit coupling takes the ground state's density of states at the Fermi level from 0.51 to 0.64 per eV per atom."]}, "run_times": {"this_property": ["r²SCAN+rVV10 single point with electric field gradients (8 atoms, 12×12×12 k-mesh): 4.7 min on 4 vCPUs (Intel Xeon).", "r²SCAN+rVV10 single point with electric field gradients on a coarser k-mesh as a check (8 atoms, 10×10×10 k-mesh): 74 s on 4 vCPUs (Intel Xeon).", "r²SCAN+rVV10 single point (8 atoms, 432 k-points): 16 s on 16 vCPUs (Intel Xeon).", "Together these used 28 vCPU-minutes."]}}